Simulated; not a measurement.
{"formula": "MgS", "space_group": "F-43m", "property": "relaxed structure and ground state", "method": {"name": "optB86b-vdW", "program": "VASP 6.6.1", "in_general": "The crystal is relaxed with density functional theory in VASP, a plane-wave PAW code, using optB86b-vdW, a nonlocal van der Waals functional, with spin. DFT starts from a learned potential's guess (PET-MAD or PET-OMat) where that lies near the starting structure, and from the starting structure too where the guess goes far. A few collinear magnetic orders are tried wherever a moment survives, and the relaxation keeps the starting symmetry unless such an order lowers it. All this is at 0 K, for perfectly ordered crystals, without zero-point energy, spin–orbit coupling or a Hubbard U. VASP gives the energies, forces and stresses, and our own optimiser moves the atoms and the cell, with the stress corrected for the finite cutoff."}, "values": {"volume_Å3_per_atom": 22.78, "density_g_per_cm3": 2.05, "formation_energy_eV_per_atom": -1.506, "band_gap_eV": 3.44, "least_direct_gap_eV": 3.44, "magnetic_order": "none"}, "structure": {"cell": {"a": 5.67}, "sites": [["Mg", "4a", 0, 0, 0], ["S", "4c", 0.25, 0.25, 0.25]], "relaxed_in": "optB86b-vdW", "starting_structure": "a calculated one from the Open Quantum Materials Database", "before_relaxation": {"space_group": "F-43m", "cell": {"a": 5.68}, "sites": [["Mg", "4a", 0, 0, 0], ["S", "4c", 0.25, 0.25, 0.25]]}}, "notes_on_the_results": {"notes": ["Relaxed MgS: space group F-43m, 2 atoms in the primitive cell, 22.78 Å³ per atom, 2.05 g/cm³", "Neighbours: Mg has 4 S at 2.46 Å [MgS₄ tetrahedron]. S has 4 Mg at 2.46 Å.", "Formation energy: −1.506 eV per atom, from hcp Mg (space group P6_3/mmc) and orthorhombic S₈ (space group Fddd).", "Magnetism: no moments survive from a start with parallel spins.", "Band gap (optB86b-vdW): 3.44 eV, direct, at Γ."]}, "run_times": {"this_calculation": ["VASP, optB86b-vdW single point, 2 runs (2 atoms): 11 s (432 k-points) and 13 s (5×5×5 k-mesh, spin-polarised, light settings) on 16 vCPUs (AMD EPYC).", "The learned potential PET-OMat, finite-difference Hessian to precondition DFT's relaxation (2 atoms): 8 s on 4 vCPUs (Intel Xeon).", "VASP, optB86b-vdW relaxation (2 atoms, 5×5×5 k-mesh, 3 steps): 19 s on 16 vCPUs (AMD EPYC).", "VASP, optB86b-vdW single point with band energies (2 atoms, 6×6×6 k-mesh, bands at 82 k-points): 23 s on 16 vCPUs (AMD EPYC).", "Together these used 18 vCPU-minutes."]}}